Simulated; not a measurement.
{"formula": "La3Rh2PtIn3", "space_group": "P-62m", "property": "optical response and colour of a metal", "method": {"name": "r²SCAN", "program": "dft", "known_error": "In our tests on 21 metals, its reflectance near 633 nm missed the measured one by 4 percentage points in the median, but by 19 to 28 in copper, TiN and AuAl₂, and in an earlier test by 38 in VN."}, "notes": ["The spectrum is that of independent particles, without local fields or spin–orbit coupling. The free electrons' damping isn't calculated, but taken as 0.1 eV. The transitions between bands are smeared by 0.1 eV, and their lifetimes, which would smooth peaks and dips, are left out.", "A reflectance is a flat surface's at normal incidence, and the colour is that of its mirror reflection in daylight. They and ε are means over polarisations. The film is free-standing and has that mean ε, and the sunlight is AM1.5G. The sphere is far smaller than the wavelength, and a value for a range is a mean over photon energy. The dip is the lowest clear local minimum from 390 to 750 nm, and its place is only rough.", "r²SCAN misplaces the f levels of La, so the transitions from or to them are unreliable.", "The lowest plasmon is taken as the first energy at which ε₁ rises through zero with an ε₂ under 2, or under 5 if that zero is sharp. The strongest peak of energy loss can lie far higher. Over 8 eV ε₁ often grazes zero, so the plasmon can be many eV wide, and another zero could have counted. Its energy hasn't been tested against measurement."], "values": {"unscreened_plasma_energy_of_free_electrons_eV": 3.27, "least_unscreened_plasma_energy_over_polarisations_eV": 2.5, "polarisation_of_plasmon_and_onset": "along c", "lowest_plasmon_eV": 12.03, "interband_onset_eV": null, "reflectance_percent": {"450 nm": 50, "550 nm": 52, "633 nm": 51, "650 nm": 50}, "permittivity_at_633_nm": {"ε1": 3.0, "ε2": 20}, "dip_in_reflectance": {"wavelength_nm": 690, "reflectance_percent": 49}, "interband_ε2": {"0.5 eV": 82, "0.75 eV": 48, "1 eV": 27, "1.25 eV": 22, "1.5 eV": 23, "2 eV": 20, "3 eV": 13, "5 eV": 8.3}, "colour_CIELAB": {"L*": 77, "a*": -2, "b*": 1, "C*": 3}, "sunlight_absorbed_by_an_opaque_piece_percent": 43, "daylight_through_a_10_nm_film_percent": 23, "width_of_hyperbolic_range_eV": 0.0, "absorption_of_a_small_sphere_in_water_um2_per_um3": {"400 to 700 nm": 16, "700 to 1350 nm": 6.5}, "mean_interband_ε2_from_800_to_2500_nm": 36}, "structure": {"cell": {"a": 7.647, "c": 4.173}, "sites": [["La", "3f", 0.4144, 0, 0], ["Rh", "2d", "1/3", "2/3", 0.5], ["Pt", "1a", 0, 0, 0], ["In", "3g", 0.7522, 0, 0.5]], "relaxed_in": "r²SCAN", "starting_structure": "a calculated one from the Open Quantum Materials Database"}, "ground_state": {"method": "r²SCAN", "program": "dft", "energy_above_hull_meV_per_atom": 26, "magnetic_order": "none"}, "notes_on_the_results": {"notes": ["The free electrons' plasma energy is 3.27 eV (2.5 across c and 4.4 along c). The plasmon is given for light polarised along c, where the crystal conducts best. That polarisation's ε₁ first rises through zero at 1.22 eV, but with an ε₂ of 14 that is too damped to count as a plasmon. The lowest zero that is sharp, or has little loss, is the plasmon at 12.03 eV.", "For light polarised along c, the ε₂ of the transitions between bands is already over 1 at 0.3 eV, the lowest energy that is looked at, so no onset is given. A clear window, in which it stays under 1 just above the plasmon, is looked for only where the plasmon lies under 5 eV.", "At 633 nm, depending on the polarisation, it reflects 52% across c and 49% along c, a contrast of 3 points.", "The absorption of a small sphere of it in water has no strong, clear peak between 0.5 and 5 eV, but rises to 65 μm² per μm³ by 5 eV. The sphere's plasmon needs ε₁ near −3.5 and a small ε₂.", "From 1.22 eV to 1.72 eV, ε₁ is negative for one polarisation and positive for another, and that is the widest of several such stretches. But to count as hyperbolic it has to be larger in size than ε₂ in both, and no such range is 0.05 eV wide. Within that stretch it comes nearest at 1.52 eV, where ε is −5.2 + 23i across c and 4.9 + 21i along c."]}, "run_times": {"this_property": ["r²SCAN single point with independent-particle optics (9 atoms, 396 k-points, 175 bands, k·p interpolation between the k-points): 2.1 min on 4 vCPUs (AMD EPYC)."]}}